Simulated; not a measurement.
{"formula": "Pt2Cu5Au2", "space_group": "C2/m", "property": "plasma frequency and Fermi velocity", "method": {"name": "r²SCAN", "program": "The DFT code and BoltzTraP2 26.3.1", "known_error": "In our tests on 28 metals, its plasma frequencies missed the measured ones by 13% in the median and were mostly too high, most of all in the magnets Fe and FeSn, at 1.7 and 2.6 times the measured."}, "notes": ["BoltzTraP2 interpolated the bands from 3630 irreducible k-points. The sums over the Fermi surface are at 300 K, without spin–orbit coupling. The plasma frequency is Drude's, unscreened. All electrons are taken to have one mean free path λ, which isn't calculated. Correlations that make electrons heavier are left out."], "structure": {"cell": {"a": 11.304, "b": 3.858, "c": 5.969, "beta": 108.45}, "sites": [["Pt", "4i", 0.4393, 0, 0.6809], ["Cu", "2a", 0, 0, 0], ["Cu", "4i", 0.2179, 0, 0.3199], ["Cu", "4i", 0.3361, 0, 0.0048], ["Au", "4i", 0.1227, 0, 0.6795]], "relaxed_in": "r²SCAN", "starting_structure": "a calculated one from the Alexandria database"}, "values": {"plasma_frequency_eV": 5.72, "rms_fermi_velocity_1e5_m_per_s": 7.6, "resistivity_times_mean_free_path_1e-16_ohm_m2": 12.2, "lowest_plasma_frequency_eV": 5.29, "highest_plasma_frequency_eV": 6.17, "resistivity_times_mean_free_path_along_best_axis_1e-16_ohm_m2": 10.9, "resistivity_times_mean_free_path_along_worst_axis_1e-16_ohm_m2": 14.0}, "ground_state": {"method": "r²SCAN", "program": "dft", "energy_above_hull_meV_per_atom": 38, "magnetic_order": "none"}, "notes_on_the_results": {"notes": ["The plasma frequency is 6.17 eV at 12° from the normal to the bc plane, 5.68 along b and 5.29 at 12° from c, with a root mean square of 5.72. On their own k-mesh, these sums have 0.30 states per eV and atom at the Fermi level.", "The resistivity times λ is 10.9 × 10⁻¹⁶ Ω m² at 13° from the normal to the bc plane, 12.1 along b and 14.0 at 13° from c, with a harmonic mean of 12.2."]}, "run_times": {"this_property": ["r²SCAN single point with band energies, 11 runs (9 atoms, 360 k-points): from 14 s (bands at 180 k-points) to 21 s (bands at 908 k-points) on 16 vCPUs (AMD EPYC), summing to 3.3 min.", "BoltzTraP2, band interpolation and Boltzmann transport, 3 runs (9 atoms, 5 bands): from 11 s (180 irreducible k-points) to 20 s (1,313 irreducible k-points) on 4 vCPUs (Intel Xeon), summing to 45 s.", "BoltzTraP2, band interpolation and Boltzmann transport (9 atoms, 5 bands, 3,630 irreducible k-points): 37 s on 32 vCPUs (Intel Xeon).", "Together these used 75 vCPU-minutes."]}}